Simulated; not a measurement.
{"formula": "HgS0.238Te0.762", "space_group": "P3_221", "property": "random alloy", "of": {"alloy": "HgS1-xTex", "x": 0.762}, "method": {"name": "r²SCAN+rVV10 on a special quasirandom cell of 84 atoms, at 0 K and without the entropy of mixing; the gap is HSE06's without spin–orbit coupling, self-consistent on one k-point, plus what a dense mesh adds in the end members, and with degenerate band edges averaged", "program": "The DFT code, and icet 4.0 for the arrangement", "known_error": "In our tests on 150 semiconductors to which it gave 1 to 4 eV, HSE06 missed the measured gap by 0.3 eV on average, and was up to about 1 eV too narrow in ionic ones; in 15 alloys, mostly of tetrahedral semiconductors, its bowing was 0.2 eV off on average."}, "notes": ["The gap with spin–orbit coupling is HSE06's, less the 0.03 eV that the coupling takes from the end members' gaps in r²SCAN+rVV10, in proportion.", "The distances are means over each shared site's 2 nearest atoms.", "The formation energy is relative to solid Hg, trigonal Te and orthorhombic S₈."], "values": {"band_gap_eV": 1.21, "band_gap_with_spin_orbit_eV": 1.18, "gap_type": "indirect", "valence_top_at": "A", "conduction_bottom_at": "Γ", "least_direct_gap_eV": 1.37, "gaps_to_the_conduction_edge_at_other_points_eV": {"M": 1.36}, "bowing_at_this_x_eV": 0.3, "end_members_gaps_in_this_structure_eV": {"HgS": 2.21, "HgTe": 0.96}, "mixing_energy_meV_per_atom": 19.9, "interaction_parameter_eV_per_shared_site": 0.22, "formation_energy_eV_per_atom": -0.154, "density_g_per_cm3": 8.62, "volume_Å3_per_atom": 29.43, "volume_above_vegards_law_percent": 1.3, "mean_nearest_neighbour_distances_Å": {"Hg–S": 2.43, "Hg–Te": 2.71}}, "structure": {"cell": {"a": 4.493, "c": 10.101}, "sites": [["Hg", "3a", 0.3169, 0, "2/3"], [{"S": 0.238, "Te": 0.762}, "3b", 0.4823, 0, "1/6"]], "relaxed_in": "r²SCAN+rVV10", "starting_structure": "one between the relaxed HgS and HgTe, both begun in the structure of HgS, which is a measured one from the Crystallography Open Database"}, "ground_state": {"method": "r²SCAN+rVV10", "program": "dft", "energy_above_hull_meV_per_atom": 27}, "notes_on_the_results": {"notes": ["The bowing is of the gap from A to Γ, which is 2.27 eV in HgS and 0.96 in HgTe.", "Among measured and predicted phases the hull is of HgTe (F-43m) and HgS (P3_221), and lies 7 meV per atom below the end members in this structure, from which the mixing energy is taken.", "The structure is the supercell's average, in HgS's symmetry, and the atoms lie up to 0.27 Å from its sites. A learned potential took the relaxation's first steps, and DFT finished it."]}, "run_times": {"this_property": ["r²SCAN+rVV10 single point, 2 runs (6 atoms): 3 s (50 k-points) and 11 s (81 k-points, spin-polarised) on 4 vCPUs.", "r²SCAN+rVV10 relaxation (6 atoms, 81 k-points, 7 steps): 7 s on 4 vCPUs (AMD EPYC 9R45).", "r²SCAN+rVV10 relaxation (6 atoms, 300 k-points, 4 steps): 8 s on 16 vCPUs (Intel Xeon).", "r²SCAN+rVV10 single point with band energies, 3 runs (6 atoms, 72 k-points): from 4 s (bands at 20 k-points) to 17 s (bands at 69 k-points) on 4 vCPUs, summing to 25 s.", "r²SCAN+rVV10+SOC single point with band energies (6 atoms, 50 k-points, bands at 10 k-points): 6 s on 4 vCPUs (AMD EPYC).", "The learned potential PET-MAD, first guess at the structure, which DFT may not use (6 atoms): 12 s on 4 vCPUs (AMD EPYC).", "r²SCAN+rVV10 single point, 4 runs (6 atoms): from 10 s (75 k-points, spin-polarised) to 15 s (112 k-points) on 4 vCPUs (AMD EPYC), summing to 46 s.", "r²SCAN+rVV10 relaxation, 2 runs (6 atoms): 16 s (75 k-points, 7 steps) and 18 s (144 k-points, 6 steps) on 4 vCPUs (AMD EPYC).", "r²SCAN+rVV10 relaxation, 2 runs: 7 s (6 atoms, 243 k-points, 2 steps) and 4.6 min (84 atoms, 2×2×2 k-mesh, 8 steps) on 16 vCPUs (AMD EPYC).", "r²SCAN+rVV10 single point with band energies, 6 runs (6 atoms): from 6 s (14 k-points, bands at 6 k-points) to 25 s (144 k-points, bands at 113 k-points) on 4 vCPUs (AMD EPYC), summing to 71 s.", "r²SCAN+rVV10 single point with band energies (84 atoms, 1 k-point, bands at 7 k-points): 75 s on 16 vCPUs (AMD EPYC).", "The learned potential PET-MAD, relaxations of the shaken end members, with the choice of their supercell (84 atoms): 64 s on 4 vCPUs (AMD EPYC).", "HSE06 single point with band energies, 4 runs (6 atoms, bands at 6 k-points): from 22 s (14 k-points) to 48 s (108 k-points) on 16 vCPUs (AMD EPYC), summing to 2.2 min.", "icet and the learned potential PET-MAD, search for a special quasirandom structure, and its relaxation to start DFT from (84 atoms): 61 s on 4 vCPUs (AMD EPYC).", "r²SCAN+rVV10+SOC single point with band energies, 2 runs (6 atoms, 14 k-points, bands at 6 k-points): 12 to 19 s each on 4 vCPUs (AMD EPYC).", "HSE06 single point with unfolded bands (84 atoms, 1 k-point, bands at 4 k-points): 89 min on 32 vCPUs (AMD EPYC).", "Together these used 50 vCPU-hours.", "Of these, the runs added for a random alloy's supercell (methods run: r²SCAN+rVV10, a learned potential, HSE06, r²SCAN+rVV10+SOC) used 50 vCPU-hours.", "A calculation may also rest on runs that weren't added for it.", "Its runs, timed or not, include those on its pure end members."]}}